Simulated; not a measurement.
{"formula": "Y2ScCu6", "space_group": "P6/mmm", "property": "orbital make-up of the electronic states", "method": {"name": "r²SCAN, with Löwdin's projections of the states", "program": "our DFT code", "known_error": "In our tests on 61 crystals, our DFT code and VASP agreed within 0.05 eV on a centre and 1 point on a share nine times in ten, but another choice of orbitals often changes a share by 10 to 60% of itself, and typically moves a centre by 0.1 eV, or by 0.3 for an early metal's d and 0.7 for a metal's p."}, "notes": ["Our DFT code projects the states on free atoms' orbitals, made orthogonal by Löwdin's method, and our own script averages over energy, so counts and shares are approximate.", "A shell's centre is the mean energy of the middle 80% of its filled states, over all its element's atoms, and its marks are the means around their 10% and 90% points. Its count includes its share of the bonds, so a formally empty shell has one too.", "Energies are from the Fermi level, and states are counted down to −12 eV, or −17 for Y 4d and Sc 3d. A shell may have gaps between its marks, so its centre is a mean and needn't be a level. Weight in a distant band can pull a mark far out, and the centre too.", "Densities of states are of both spins, and are converged to about 5%, except beside narrow peaks and in dips. Those at the Fermi level are averaged over about 0.1 eV, so beside a steep edge they take in its tail.", "The rest of the states lies in shells that aren't named, such as most elements' outer s, or in no orbital, as between the atoms. Most metals' empty p shells aren't projected on, so their neighbours' counts and shares take in part of that weight.", "The d shells of Y and Sc are wide enough to take in part of the neighbours' states, so their weight in the filled states and at the Fermi level can be too high."], "values": {"filled_shells": {"Y 4d": {"electrons_per_atom": 2.3, "centre_eV": -2.42, "lower_mark_eV": -4.8, "upper_mark_eV": -0.2}, "Sc 3d": {"electrons_per_atom": 1.8, "centre_eV": -1.97, "lower_mark_eV": -4.5, "upper_mark_eV": -0.2}, "Cu 3d": {"electrons_per_atom": 9.7, "centre_eV": -3.25, "lower_mark_eV": -4.1, "upper_mark_eV": -2.4}}, "states_at_the_fermi_level_per_eV_per_atom": 0.61, "mean_states_per_eV_per_atom_in_ranges_from_the_fermi_level": {"−1.5 to 0 eV": 0.45, "−0.3 to 0 eV": 0.59, "0 to 0.3 eV": 0.62, "0 to 1.5 eV": 0.75}, "shares_at_the_fermi_level_percent": {"Y 4d": 34, "Sc 3d": 19, "Cu 3d": 9, "the rest": 39}, "states_at_the_fermi_level_per_eV_per_atom_of_its_element": {"Y 4d": 0.93, "Sc 3d": 1.02, "Cu 3d": 0.078}}, "structure": {"cell": {"a": 7.253, "c": 3.419}, "sites": [["Y", "2c", "1/3", "2/3", 0], ["Sc", "1a", 0, 0, 0], ["Cu", "6k", 0.3292, 0, 0.5]], "relaxed_in": "r²SCAN", "starting_structure": "a calculated one from the Alexandria database"}, "ground_state": {"method": "r²SCAN", "program": "our DFT code", "energy_above_hull_meV_per_atom": 46, "magnetic_order": "none"}, "notes_on_the_results": {"notes": ["Within 1.5 eV of the Fermi level the density of states, per eV and atom and averaged over about 0.1 eV, is highest (1.01) at +0.90 eV. Within 1.5 eV of the Fermi level it is lowest (0.32) at −0.80 eV."]}, "run_times": {"this_property": ["Our DFT code, r²SCAN single point with density of states (9 atoms, 360 k-points, 2,299-point k-mesh for the density of states): 15 s on 16 vCPUs (AMD EPYC)."]}}